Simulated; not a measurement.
{"formula": "C22H24CoN4O8", "space_group": "P-1", "property": "orbital make-up of the electronic states", "method": {"name": "r²SCAN+rVV10, with Löwdin's projections of the states", "program": "our DFT code", "known_error": "In our tests on 61 crystals, our DFT code and VASP agreed within 0.05 eV on a centre and 1 point on a share nine times in ten, but another choice of orbitals often changes a share by 10 to 60% of itself, and typically moves a centre by 0.1 eV, or by 0.3 for an early metal's d and 0.7 for a metal's p."}, "notes": ["Our DFT code projects the states on free atoms' orbitals, made orthogonal by Löwdin's method, and our own script averages over energy, so counts and shares are approximate.", "A shell's centre is the mean energy of the middle 80% of its filled states, over all its element's atoms, and its marks are the means around their 10% and 90% points. Its count includes its share of the bonds, so a formally empty shell has one too.", "Energies are from the valence-band top, and states are counted down to −12 eV. A shell may have gaps between its marks, so its centre is a mean and needn't be a level. Weight in a distant band can pull a mark far out, and the centre too.", "The shares of the highest filled and the lowest empty state are means over any states that are degenerate with them. Those within 0.3 eV can differ, since a flatter band nearby can outweigh that state.", "The rest of the states lies in shells that aren't named, such as most elements' outer s, or in no orbital, as between the atoms. Most metals' empty p shells aren't projected on, so their neighbours' counts and shares take in part of that weight.", "The remaining notes are on the crystal's structure and ground state.", "Without a U, the gap in r²SCAN+rVV10 of a compound with moments on an open d shell can be several times too narrow.", "r²SCAN+rVV10 can choose the wrong magnetic order, or give one to a crystal that really has none."], "caution": "Some of these results are doubtful; see the notes after them.", "structure": {"cell": {"a": 7.286, "b": 8.823, "c": 9.205, "alpha": 79.23, "beta": 80.43, "gamma": 70.46}, "sites": [["N", "2i", 0.1507, 0.9506, 0.7898], ["N", "2i", 0.297, 0.7894, 0.6162], ["H", "2i", 0.047, 0.295, 0.7031], ["H", "2i", 0.0469, 0.5987, 0.0448], ["H", "2i", 0.1117, 0.4098, 0.4385], ["H", "2i", 0.2354, 0.6935, 0.8427], ["H", "2i", 0.2322, 0.4396, 0.0492], ["H", "2i", 0.2134, 0.7066, 0.1069], ["H", "2i", 0.2666, 0.2338, 0.2477], ["H", "2i", 0.2785, 0.7262, 0.3476], ["H", "2i", 0.3712, 0.7953, 0.0666], ["H", "2i", 0.3684, 0.9343, 0.31], ["H", "2i", 0.3876, 0.0575, 0.9089], ["H", "2i", 0.4563, 0.4728, 0.2464], ["Co", "1a", 0, 0, 0], ["C", "2i", 0.115, 0.2164, 0.6188], ["C", "2i", 0.1516, 0.2795, 0.4712], ["C", "2i", 0.1682, 0.0477, 0.6541], ["C", "2i", 0.2287, 0.8001, 0.7616], ["C", "2i", 0.2414, 0.1789, 0.3615], ["C", "2i", 0.2589, 0.9478, 0.5428], ["C", "2i", 0.3003, 0.1681, 0.9588], ["C", "2i", 0.2982, 0.011, 0.3952], ["C", "2i", 0.3778, 0.6287, 0.4136], ["C", "2i", 0.3987, 0.6431, 0.5574], ["C", "2i", 0.4791, 0.4856, 0.3562], ["O", "2i", 0.1208, 0.1868, 0.9961], ["O", "2i", 0.156, 0.5333, 0.1006], ["O", "2i", 0.2299, 0.8141, 0.1001], ["O", "2i", 0.386, 0.2648, 0.9744]], "relaxed_in": "r²SCAN+rVV10", "starting_structure": "a measured one from the Crystallography Open Database"}, "values": {"filled_shells": {"N 2p": {"electrons_per_atom": 3.2, "centre_eV": -5.94, "lower_mark_eV": -10.4, "upper_mark_eV": -2.1}, "H 1s": {"electrons_per_atom": 0.6, "centre_eV": -7.24, "lower_mark_eV": -10.5, "upper_mark_eV": -3.9}, "Co 3d": {"electrons_per_atom": 7.2, "centre_eV": -1.69, "lower_mark_eV": -4.9, "upper_mark_eV": 0.0}, "C 2p": {"electrons_per_atom": 2.6, "centre_eV": -5.77, "lower_mark_eV": -10.1, "upper_mark_eV": -1.7}, "O 2p": {"electrons_per_atom": 4.9, "centre_eV": -5.03, "lower_mark_eV": -9.0, "upper_mark_eV": -2.5}}, "shares_within_0.3_eV_of_the_valence_band_top_percent": {"Co 3d": 92, "O 2p": 3, "C 2p": 2, "N 2p": 1, "the rest": 1}, "shares_within_0.3_eV_of_the_conduction_band_bottom_percent": {"Co 3d": 85, "C 2p": 10, "O 2p": 2, "N 2p": 2, "the rest": 1}, "shares_of_the_highest_filled_state_percent": {"Co 3d": 92, "O 2p": 5, "C 2p": 1, "the rest": 1}, "shares_of_the_lowest_empty_state_percent": {"Co 3d": 81, "C 2p": 13, "N 2p": 2, "O 2p": 2, "the rest": 2}, "other_spins_edge_below_the_valence_band_top_eV": 0.47, "other_spins_edge_above_the_conduction_band_bottom_eV": 0.78, "top_and_bottom_have_opposite_spins": false}, "ground_state": {"method": "r²SCAN+rVV10", "program": "our DFT code", "energy_above_hull_meV_per_atom": 158, "magnetic_order": "ferromagnetic", "kind_of_order_is_decided_in_this_method": false}, "notes_on_the_results": {"notes": ["What a shell has below the lowest energy that is counted, as in the 2s bands of N, O and F, is left out, so its count can be short. That limit may run through a band here, so the marks and centres of N 2p, H 1s and C 2p may depend on it.", "The remaining notes are on the crystal's structure and ground state.", "Its volume ends 6% smaller than in the measured structure from which it began. The calculation leaves out thermal and zero-point expansion.", "The magnetic order is undecided, since the lowest states are too close to rank with confidence. The spins lie 7.3 Å or more apart and hardly couple, so they would be paramagnetic at all but the lowest temperatures."]}, "run_times": {"this_property": ["Our DFT code, r²SCAN+rVV10 single point with density of states (59 atoms, 36 k-points, 392-point k-mesh for the density of states, spin-polarised): 15 min on 16 vCPUs (AMD EPYC)."]}}